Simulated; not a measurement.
{"formula": "Sc2IrPt", "space_group": "P4/mmm", "property": "surface energy and work function", "of": {"face": "(1 0 2)", "termination": "Sc2IrPt, with Sc2IrPt at 2.32 Å beneath it as cut"}, "method": {"name": "r²SCAN on a slab", "program": "dft", "known_error": "In our r²SCAN tests, work functions were 0.2 eV too low on average and up to 0.7 (37 faces of 16 crystals), and five elements' mean surface energies within 21% of measurement; compounds' are untested."}, "notes": ["The surface stress is rough: in our test on one face of a metal, it went from 0.8 to 1.9 N/m with the mesh and the thickness.", "The slab is bare and stoichiometric. A learned potential (PET-OMat) chose its cut and starting positions, from which r²SCAN relaxed it. A reconstruction may have been missed, and no other thickness was tried.", "The values leave out spin–orbit coupling."], "caution": "The crystal's structure or ground state is in some doubt; see the notes after the results.", "structure": {"cell": {"a": 3.189, "c": 6.737}, "sites": [["Sc", "2g", 0, 0, 0.2456], ["Ir", "1c", 0.5, 0.5, 0], ["Pt", "1d", 0.5, 0.5, 0.5]], "relaxed_in": "r²SCAN", "starting_structure": "a calculated one from the Alexandria database", "slab": {"atoms": 28, "thickness_A": 16.2, "surface_cell": {"a": 3.19, "b": 9.28, "gamma": 90.0}}}, "values": {"surface_energy_J_per_m2": 1.48, "work_function_eV": 3.9, "tensile_surface_stress_averaged_over_directions_N_per_m": 2.6, "outer_atoms_move_out_from_slab_middle_A": {"Sc": 0.05, "Pt": -0.14, "Ir": -0.24}}, "ground_state": {"method": "r²SCAN", "program": "dft", "energy_above_hull_meV_per_atom": 13, "magnetic_order": "none"}, "notes_on_the_results": {"notes": ["The cut breaks 13.5 Sc–Ir (2.80 Å), 13.5 Sc–Pt (2.83 Å), 13.5 Sc–Sc (3.19 to 3.43 Å), 3.4 Ir–Ir (3.19 Å) and 3.4 Pt–Pt (3.19 Å) bonds per nm², for the two new faces together.", "The remaining notes are on the crystal's structure and ground state.", "Learned potentials relaxed some other structures of this formula and put them higher, and DFT didn't calculate them, so one may still be lower."]}, "run_times": {"this_property": ["The learned potential PET-OMat, first guess at the structure, which DFT may not use (4 atoms): 7 s on 4 vCPUs (Intel Xeon).", "The learned potential PET-OMat, screening and relaxations of candidate slabs, 3 runs (at most 112 atoms): from 20 s (1 face) to 1.8 min (14 faces) on 16 vCPUs (AMD EPYC), summing to 2.5 min.", "r²SCAN relaxation in a fixed cell, 5 runs (cell with vacuum): from 12 s (16 atoms, 64 k-points, 6 steps) to 96 s (28 atoms, 48 k-points, 6 steps) on 16 vCPUs, summing to 3.6 min.", "r²SCAN relaxation in a fixed cell (8 atoms, 144 k-points, cell with vacuum, 4 steps): 26 s on 4 vCPUs (Intel Xeon).", "r²SCAN single point, 6 runs: from 8 s (8 atoms, 1,701 k-points) to 1.9 min (40 atoms, 81 k-points, cell with vacuum) on 16 vCPUs, summing to 5.4 min.", "r²SCAN single point, 6 runs: from 12 s (8 atoms, 1,440 k-points) to 41 s (16 atoms, 144 k-points, cell with vacuum) on 4 vCPUs, summing to 2.3 min.", "Together these used 3.3 vCPU-hours.", "These runs were for 6 cuts of its faces together."]}}